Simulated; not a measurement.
{"guest": "B", "face": "PtSi(011)", "about": "B on the face and between the atoms under it. That bears on whether it gathers at the face of a growing film of PtSi, or is buried in it. The face was cut from the crystal with a = 5.66, b = 3.63, c = 5.97 Å, with Si outermost.", "coverage": "1 B atom in the cell, or 1.3 on each nm²", "method": "Plane-wave PAW DFT in VASP 6.6.1, with its usual datasets at 450 eV. rev-vdW-DF2 made the structures, from the proposals of the learned potential PET-MAD. RPBE, BEEF-vdW and r²SCAN+rVV10 are single points on those, with all lengths scaled to each one's own lattice. The face is an ideal one, in a small cell with no other defect, and energies are electronic unless they say otherwise. The slab is Pt32Si32, 11.3 Å thick with its lowest 20 atoms held, in a cell of 0.79 nm² by 24.9 Å. Its k-mesh is 3×3 for structures and 4×4 shifted for energies, which are extrapolated from a Gaussian smearing of 0.2 eV, and have a dipole correction. The slab's runs have no spin, and each state was tested for a magnet from one start in rev-vdW-DF2. As the clean slab relaxed, an atom moved by 0.34 Å from the ideal cut. Against rev-vdW-DF2's, lengths are +0.7% in RPBE, +0.5% in BEEF-vdW, -0.5% in r²SCAN+rVV10. A depth is measured from the surface that a ball of radius 4 Å traces as it rolls over the film's nuclei. An atom is on the face where that is negative, shallow down to 2.37 Å, and deep from there to 4.73 Å.", "search": "PET-MAD relaxed 224 starts of the atom, on the face and under it, and found 25 minima that leave the other atoms on their sites. DFT relaxed the lowest few of each zone, and also started in up to three shallow holes where PET-MAD has no minimum. A zone's state is the lowest that ended there. Any structure in which whole planes of the film had slid was set aside, even if lower, since these values are for the unfaulted film. PET-MAD then tried 96 bands between near minima, and 48 pushes of the atom. A top is the highest saddle that DFT converged on the lowest route that was found between two states, and was followed down on both sides. A route may begin at any site on the face whose depth is less than −0.8 Å, since moves along the face are taken to be easier. A lower state or route may exist, and a hop this near the face needn't have the bulk's barrier. Last, as a test, each buried state with a film atom over 0.6 Å off its clean site was shaken at random, by about 0.08 Å an atom, and relaxed again. One such shake can miss an unstable state.", "known_errors": ["Our check against measurements, mostly quoted ones, had only lone atoms in pure metals, with no halogen and only two on a lattice site. It added the interstitials' zero-point energies. For the deepest H's energy against the enthalpy of solution in the bulk, in 14 cases (H), rev-vdW-DF2 was off by a mean 0.11 eV (24% of their mean size), and by 21% in the changes between them, which met our mark. The first figure is 42% in RPBE, 52% in BEEF-vdW and 23% in r²SCAN+rVV10. For the face's state against the deepest, beside the enthalpy of segregation, in 15 cases (C, S, Si and H), rev-vdW-DF2 was off by a mean 0.29 eV (23% of their mean size), and by 56% in the changes between them, which missed our mark. The first figure is 25% in RPBE, 25% in BEEF-vdW and 30% in r²SCAN+rVV10. Those on a lattice site were off by 0.70 eV (50%) and 0.75 eV (79%), against measurements that we had marked beforehand as weak.", "For the barriers against measured ones, most of which are of diffusion in the bulk and were set beside the inner hop's, in 15 cases (C, H, N and O), rev-vdW-DF2 was off by a mean 0.24 eV (18% of their mean size), and by 34% in the changes between them, which missed our mark. The first figure is 17% in RPBE, 19% in BEEF-vdW and 19% in r²SCAN+rVV10.", "In random samples, the differences between a case's states and tops moved by a mean 0.01 eV (1% of their mean size) and at most 0.10 eV, in 174 cases, with two more k-points each way in rev-vdW-DF2. Lone atoms' formation energies then moved by a mean 0.01 eV (1% of their mean size) and at most 0.14 eV, in 171 cases. The Bader charges' grid wasn't tested.", "Our DFT code, a second code with its own datasets, differed on the energies between states and tops by a mean 0.02 eV (1% of their mean size) and at most 0.14 eV, in 122 cases, and in r²SCAN+rVV10 by a mean 0.02 eV (1% of their mean size) and at most 0.15 eV, in 122 cases. It didn't repeat the formation energies.", "On lattice sites, a larger slab moved those differences in rev-vdW-DF2 by a mean 0.11 eV (13% of their mean size) and at most 0.53 eV, in 18 cases, and the formation energies by a mean 0.09 eV (5% of their mean size) and at most 0.59 eV, in 20 cases.", "Between the atoms, a larger slab moved those differences in rev-vdW-DF2 by a mean 0.08 eV (4% of their mean size) and at most 0.37 eV, in 9 cases, and the formation energies by a mean 0.05 eV (4% of their mean size) and at most 0.20 eV, in 9 cases.", "With three times the starts, on the same potential, 1 of 119 states and 1 of 15 tops were new or over 0.05 eV lower."], "states": {"on the face": {"formation_energy_eV": {"from": "BH3 less 3/2 H2, in the gas", "rev-vdW-DF2": 0.39, "RPBE": 0.54, "BEEF-vdW": 0.52, "r²SCAN+rVV10": 0.34, "range": "0.20 eV, 45% of their mean size", "signs": "agree"}, "in_rev-vdW-DF2": {"depth_Å": -1.06, "height_over_the_clean_face's_outermost_atoms_Å": 0.64, "nearest_neighbours_Å": {"Si": [1.92, 1.93], "Pt": [2.29, 2.33]}, "bader_charge_e": -0.92, "largest_move_of_a_film_atom_Å": 0.17, "strain_energy_of_the_film_without_its_guests_on_the_structures_mesh_eV": 0.23, "wavenumbers_cm-1": "220 421 796", "it_and_its_neighbours_Å": "B 0.00 0.00 0.64; Si -1.29 1.29 0.05; Si 1.07 -1.48 0.01; Pt 1.04 0.76 -1.25; Pt -1.28 -1.01 -1.02"}}, "shallow": {"formation_energy_eV": {"from": "BH3 less 3/2 H2, in the gas", "rev-vdW-DF2": 0.87, "RPBE": 1.06, "BEEF-vdW": 0.94, "r²SCAN+rVV10": 1.07, "range": "0.20 eV, 20% of their mean size", "signs": "agree"}, "energy_over_that_on_the_face_eV": {"rev-vdW-DF2": 0.48, "RPBE": 0.52, "BEEF-vdW": 0.42, "r²SCAN+rVV10": 0.73, "range": "0.31 eV, 58% of their mean size", "signs": "agree"}, "in_rev-vdW-DF2": {"depth_Å": 0.84, "height_over_the_clean_face's_outermost_atoms_Å": -1.13, "nearest_neighbours_Å": {"Si": [2.01, 2.08, 2.1], "Pt": [2.04, 2.18]}, "bader_charge_e": -0.75, "largest_move_of_a_film_atom_Å": 1.26, "strain_energy_of_the_film_without_its_guests_on_the_structures_mesh_eV": 2.61, "wavenumbers_cm-1": "512 547 663", "it_and_its_neighbours_Å": "B 0.00 0.00 -1.13; Si -0.47 -0.10 -3.07; Pt -0.26 1.67 0.01; Si 0.94 -1.29 0.20; Si 1.98 0.27 -1.76; Pt -1.42 -1.65 -1.12"}}, "deep": {"formation_energy_eV": {"from": "BH3 less 3/2 H2, in the gas", "rev-vdW-DF2": 1.18, "RPBE": 1.36, "BEEF-vdW": 1.24, "r²SCAN+rVV10": 1.33, "range": "0.18 eV, 14% of their mean size", "signs": "agree"}, "energy_over_that_on_the_face_eV": {"rev-vdW-DF2": 0.79, "RPBE": 0.82, "BEEF-vdW": 0.72, "r²SCAN+rVV10": 1.0, "range": "0.28 eV, 34% of their mean size", "signs": "agree"}, "in_rev-vdW-DF2": {"depth_Å": 3.34, "height_over_the_clean_face's_outermost_atoms_Å": -4.17, "nearest_neighbours_Å": {"Si": [2.01, 2.03, 2.14], "Pt": [2.11, 2.28]}, "bader_charge_e": -0.9, "largest_move_of_a_film_atom_Å": 1.41, "strain_energy_of_the_film_without_its_guests_on_the_structures_mesh_eV": 2.5, "wavenumbers_cm-1": "449 586 628", "it_and_its_neighbours_Å": "B 0.00 0.00 -4.17; Si 0.87 -1.39 -3.01; Si -0.52 -0.13 -6.13; Pt -0.07 1.68 -2.90; Si 1.97 0.29 -4.98; Pt -1.49 -1.72 -4.20"}}}, "barriers": {"rates": "By transition-state theory for one atom, at kT/h over the highest in free energy of the top and the two states, with no tunnelling or count of equivalent paths. Only that atom vibrates, harmonically and as in rev-vdW-DF2, with modes under 50 cm⁻¹ raised to that. At a top it has the two modes across its own motion.", "°C": [200, 300, 400], "from the face to the shallow state": {"route": "PET-MAD's route has 1 saddle. DFT tried the tops of 3 routes.", "inward": {"no_single_barrier_or_rate": "In rev-vdW-DF2 on the structures' mesh, the route passes a minimum 0.13 eV under this state, at a depth of 0.0 Å, from which it has to climb 1.32 eV. That minimum would hold the atom, and the top's height wouldn't give the time that this way takes.", "top_over_this_state_eV": {"rev-vdW-DF2": 1.18, "RPBE": 1.23, "BEEF-vdW": 1.17, "r²SCAN+rVV10": 1.52, "range": "0.35 eV, 27% of their mean size"}}, "outward": {"barrier_eV": {"rev-vdW-DF2": 0.7, "RPBE": 0.7, "BEEF-vdW": 0.75, "r²SCAN+rVV10": 0.79, "range": "0.09 eV, 12% of their mean size"}, "rev-vdW-DF2_zero_point_change_to_the_top_eV": -0.05, "rev-vdW-DF2_prefactor_at_300_°C_per_s": "1.3e+13", "log10_rate_constant_per_s": {"rev-vdW-DF2": [6.1, 7.4, 8.3], "RPBE": [6.1, 7.4, 8.3], "BEEF-vdW": [5.6, 7.0, 7.9], "r²SCAN+rVV10": [5.2, 6.6, 7.6], "range": [0.9, 0.8, 0.7]}}, "top_in_rev-vdW-DF2": {"depth_Å": 0.43, "height_over_the_clean_face's_outermost_atoms_Å": -0.72, "nearest_neighbours_Å": {"Si": [2.04, 2.2, 2.34], "Pt": [2.08, 2.09]}, "bader_charge_e": -0.34, "largest_move_of_a_film_atom_Å": 0.97, "strain_energy_of_the_film_without_its_guests_on_the_structures_mesh_eV": 2.23, "wavenumbers_cm-1": "288 584", "it_and_its_neighbours_Å": "B 0.00 0.00 -0.72; Si 1.13 -0.99 0.66; Pt 0.66 1.90 -1.25; Pt -2.06 -0.02 -0.39; Si -0.66 -1.90 -1.62; Si -0.64 0.61 -2.89"}, "minima_on_its_two_sides_in_rev-vdW-DF2": {"outer": {"is": "with one of the film's atoms moved by over 1.5 Å", "depth_Å": -0.02, "eV_against_the_top_on_the_structures_mesh": -1.32}, "inner": {"is": "shallow", "depth_Å": 0.81, "eV_against_the_top_on_the_structures_mesh": -0.7}}}, "from the shallow state to the deep state": {"route": "PET-MAD's route has 7 saddles, of which DFT tried the highest 4. DFT tried the tops of 2 routes.", "inward": {"barrier_eV": {"rev-vdW-DF2": 1.3, "RPBE": 1.25, "BEEF-vdW": 1.35, "r²SCAN+rVV10": 1.41, "range": "0.16 eV, 12% of their mean size"}, "rev-vdW-DF2_zero_point_change_to_the_top_eV": -0.02, "rev-vdW-DF2_prefactor_at_300_°C_per_s": "7.8e+12", "log10_rate_constant_per_s": {"rev-vdW-DF2": [-0.8, 1.6, 3.3], "RPBE": [-0.3, 2.1, 3.7], "BEEF-vdW": [-1.3, 1.2, 3.0], "r²SCAN+rVV10": [-2.0, 0.6, 2.5], "range": [1.7, 1.5, 1.2]}}, "outward": {"barrier_eV": {"rev-vdW-DF2": 0.99, "RPBE": 0.96, "BEEF-vdW": 1.04, "r²SCAN+rVV10": 1.15, "range": "0.19 eV, 18% of their mean size"}, "rev-vdW-DF2_zero_point_change_to_the_top_eV": -0.02, "rev-vdW-DF2_prefactor_at_300_°C_per_s": "7.4e+12", "log10_rate_constant_per_s": {"rev-vdW-DF2": [2.5, 4.3, 5.6], "RPBE": [2.8, 4.6, 5.9], "BEEF-vdW": [1.9, 3.8, 5.2], "r²SCAN+rVV10": [0.8, 2.9, 4.4], "range": [2.0, 1.7, 1.5]}}, "top_in_rev-vdW-DF2": {"depth_Å": 2.53, "height_over_the_clean_face's_outermost_atoms_Å": -3.23, "nearest_neighbours_Å": {"Si": [1.9, 2.19], "Pt": [2.0, 2.08]}, "bader_charge_e": -0.3, "largest_move_of_a_film_atom_Å": 0.72, "strain_energy_of_the_film_without_its_guests_on_the_structures_mesh_eV": 2.16, "wavenumbers_cm-1": "583 815", "it_and_its_neighbours_Å": "B 0.00 0.00 -3.23; Si 1.38 -1.09 -2.52; Pt 0.19 1.69 -4.29; Pt -1.34 -1.40 -3.98; Si -1.99 0.89 -3.08"}, "minima_on_its_two_sides_in_rev-vdW-DF2": {"outer": {"is": "shallow", "depth_Å": 1.04, "eV_against_the_top_on_the_structures_mesh": -0.82}, "inner": {"is": "deep", "depth_Å": 2.93, "eV_against_the_top_on_the_structures_mesh": -0.07}}}}, "doubts": ["Some of these results are doubtful; see the notes after them."], "notes_on_the_results": {"doubts": ["The state on the face isn't the lowest that was found. A structure with one of the film's atoms moved by over 1.5 Å lies 0.13 eV lower, in rev-vdW-DF2 on the structures' mesh, and such structures weren't sought for themselves.", "The shallow state has one of the film's atoms 1.3 Å off its site, so its energy includes that rearrangement.", "The deep state has one of the film's atoms 1.4 Å off its site, so its energy includes that rearrangement.", "The top before the shallow state may be too high, as another route couldn't be settled in DFT. Its proposed saddle didn't converge.", "The top before the shallow state has a minimum on its outer side that lies 0.13 eV under that side's state, so the barrier from there is that much higher."]}, "run_times": ["rev-vdW-DF2 single points on a crystal at several volumes in VASP (8 atoms): 790 s on 16 vCPUs (AMD EPYC).", "RPBE single points on a crystal at several volumes in VASP (8 atoms): 208 s on 16 vCPUs (AMD EPYC).", "BEEF-vdW single points on a crystal at several volumes in VASP (8 atoms): 862 s on 16 vCPUs (AMD EPYC).", "r²SCAN+rVV10 single points on a crystal at several volumes in VASP (8 atoms): 845 s on 16 vCPUs (AMD EPYC).", "a search with the learned potential PET-MAD, 6 runs (64 to 65 atoms): 16 to 4,273 s each on 16 vCPUs (AMD EPYC, Intel Xeon).", "rev-vdW-DF2 relaxation of a slab in VASP, with the learned potential PET-MAD choosing the steps, 20 runs (64 to 65 atoms): 354 to 4,967 s each on 16 vCPUs (AMD EPYC, Intel Xeon).", "rev-vdW-DF2 single point on a slab in VASP, with Bader's charges by critic2, 7 runs (64 to 65 atoms): 300 to 843 s each on 16 vCPUs (AMD EPYC).", "RPBE, BEEF-vdW and r²SCAN+rVV10 single points on a slab in VASP, 6 runs (64 to 65 atoms): 1,931 to 4,534 s each on 16 vCPUs (AMD EPYC, Intel Xeon).", "rev-vdW-DF2 test for spin in VASP (64 atoms): 1,245 s on 16 vCPUs (AMD EPYC).", "rev-vdW-DF2 test for spin, force constants of a guest, and single point without it in VASP, 5 runs (65 atoms): 1,881 to 8,946 s each on 16 vCPUs (AMD EPYC, Intel Xeon).", "rev-vdW-DF2 search for a saddle in VASP, with the learned potential PET-MAD choosing the steps, 11 runs (65 atoms): 884 to 2,211 s each on 16 vCPUs (AMD EPYC, Intel Xeon).", "rev-vdW-DF2 band between two minima in VASP, with the learned potential PET-MAD choosing the steps, 5 runs (65 atoms): 988 to 9,584 s each on 32 vCPUs (AMD EPYC, Intel Xeon).", "rev-vdW-DF2 relaxations from a saddle's two sides in VASP, with the learned potential PET-MAD choosing the steps, 3 runs (65 atoms): 2,096 to 3,246 s each on 16 vCPUs (Intel Xeon).", "rev-vdW-DF2 relaxation of a molecule, and its single points in four functionals, in VASP, 2 runs (2 to 4 atoms): 132 to 462 s each on 16 vCPUs (AMD EPYC)."]}